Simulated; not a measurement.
{"formula": "MgHgNiF6", "space_group": "P-31c", "property": "band gap", "method": {"name": "HSE06, without phonons or spin–orbit coupling, but for the values that name the coupling", "program": "dft", "known_error": "In our tests on 44 magnetic insulators of 3d metals, HSE06 missed the measured gap, mostly an edge of absorption, by 0.7 eV on average, and was usually too wide."}, "notes": ["Excitations within a partly filled d shell can absorb light far below this gap.", "That is with the moments along c, and is only an estimate, since a magnet's band edges may be other states in the two methods.", "The remaining notes are on the crystal's structure and ground state.", "r²SCAN+U can choose the wrong magnetic order, or give one to a crystal that really has none."], "caution": "The crystal's structure or ground state is in some doubt; see the notes after the results.", "values": {"band_gap_eV": 3.98, "gap_type": "indirect", "valence_top_at": "A", "conduction_bottom_at": "Γ", "least_direct_gap_eV": 4.02, "least_direct_gap_at": "Γ", "band_gap_with_spin_orbit_eV": 3.94, "sizes_of_the_largest_moments_within_atomic_spheres_μB": {"Ni": 1.76}}, "structure": {"cell": {"a": 5.233, "c": 9.73}, "sites": [["Mg", "2c", "1/3", "2/3", 0.25], ["Hg", "2b", 0, 0, 0], ["Ni", "2d", "2/3", "1/3", 0.25], ["F", "12i", 0.0028, 0.3607, 0.1398]], "relaxed_in": "r²SCAN+U (U = 2.4 eV on Ni)", "starting_structure": "a calculated one from the Alexandria database"}, "ground_state": {"method": "r²SCAN+U", "program": "dft", "energy_above_hull_meV_per_atom": 29, "band_gap_eV": 2.9, "band_gap_with_spin_orbit_eV": 2.86, "magnetic_order": "antiferromagnetic", "kind_of_order_is_decided_in_this_method": false}, "notes_on_the_results": {"notes": ["The gap with spin–orbit coupling is HSE06's, less the 0.04 eV that the coupling takes from the gap in r²SCAN+U on this structure.", "The remaining notes are on the crystal's structure and ground state.", "The magnetic order is undecided, since the lowest states are too close to rank with confidence.", "The gap depends on the order: in r²SCAN+U and on the same k-points, another state, with a net moment of 2.0 μB per formula unit, has a gap that is 0.09 eV narrower."]}, "run_times": {"this_property": ["HSE06 single point with band energies (18 atoms, 48 k-points, bands at 4 k-points, spin-polarised): 65 s on 16 vCPUs (Intel Xeon)."]}}